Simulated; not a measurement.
{"step": "CH4* → CH3* + H*", "covered_by": "CH3*, 7 in the cell, or 7.7 a nm²", "face": "CoAl(110)", "about": "Part of a network of reactions for the thermal atomic layer deposition of CoAl on itself. The slab was cut from the crystal at rev-vdW-DF2's lattice (a = 2.839 Å), and is 6.2 Å thick, with its lowest 50% of atoms held and Al and Co outermost. It's the face that NiAl and RhAl have lowest in rev-vdW-DF2, and its surface energy is 5% above that of CoAl's own lowest, (210), at the middle of the film's range of chemical potentials. In rev-vdW-DF2's tests of this slab with Cl, CO and an adatom, a finer k-mesh than the energies' moved an energy of adsorption by up to 0.02 eV (0.8%), a wider cell (where the site was the same) by 0.006 eV (0.3%), and more held layers by 0.04 eV (1.9%), where the percentages are of those energies' mean size. The clean slab has no moment in rev-vdW-DF2, but r²SCAN+rVV10 has a magnetic state that is 41 meV an atom lower, which isn't used.", "method": "Plane-wave PAW DFT in our DFT code. rev-vdW-DF2 made the structures and vibrations, from starts that learned potentials proposed, and r²SCAN+rVV10, optB88-vdW and RPBE are single points on those structures. optB88-vdW is close kin to rev-vdW-DF2, so their agreement shows little. RPBE has no dispersion, so it binds large fragments too weakly, to the slab and to each other. A star marks what is adsorbed. Energies are electronic, with no zero-point energy unless they say so. PET-MAD ran with D3 dispersion. The slab is Al32Co32, with its lowest 32 atoms held, in a cell of 0.91 nm² by 22.5 Å, with a dipole correction. Its k-mesh is 2×2 shifted for structures and 3×3 shifted for energies, which are extrapolated from a Gaussian smearing of 0.2 eV. Each energy had a search for lower electronic states. rev-vdW-DF2's also tested for a magnet, and the other methods have spin only where it found one. In a bond or a structure the slab's atoms are marked (s) and the layer's (l), and z is from the slab's highest atom under the layer alone. Atoms count as bonded within 1.22 times the sum of their covalent radii plus 0.1 Å, and hollows of different stacking aren't told apart. Wavenumbers are with the slab held still, so by the reduced mass the stretch of a bond to one of its atoms is too low, by up to about half where that atom is much the lighter. The layer is held still too, so the stretch of a heavy atom's bond to one of its light atoms can be several times too low. The layer's copies are spectators, and whatever the equation names is added to them. Every structure has that same count, which stay whole on the slab but are arranged anew, and its energy is taken against the layer alone, as its own search arranged it, which needn't be the lowest way. What is added can squeeze the spectators into the rest of a small cell, which can cost more than on a wide face at this coverage. Only a metal atom that is added, bare or in a complex, may bond to spectators, and not if one of its ligands is their like. Any other bond to one counts as another species, and so as another step. Whether such a layer would form, or last at a process's temperature, isn't tested here. Each reactant and product is at its lowest found, in a cell of its own with the whole layer.", "the_layer_alone_in_rev-vdW-DF2": {"copies_by_their_bonds": {"C to 1 Al and 1 Co": 4, "C to 1 Co": 2, "C to 1 Al and 2 Co": 1}}, "search": "The learned potential PET-MAD began 18 scans and 40 guesses with the bonds half made, tried tops in 64 further arrangements of the spectators, and refined the lowest. DFT tried 3 of its lowest paths, and a lower one may exist. Moves between sites, of the spectators too, are taken to be faster than the step.", "known_errors": ["Against 15 barriers of small molecules on Ru, Rh, Ir and NiAl, derived from measurements (three are those of functionals that match molecular beams, one of them RPBE), the mean absolute error was 0.41 eV (46% of the mean size) in rev-vdW-DF2, 0.50 (55%) in r²SCAN+rVV10, 0.35 (39%) in optB88-vdW and 0.16 (18%) in RPBE. On average rev-vdW-DF2 put the 7 from the gas 0.56 eV (77%) too low, the 5 splittings on the surface 0.29 eV (31%) too low and the 3 recombinations 0.28 eV (22%) too high. In rev-vdW-DF2, 29 differences between them of over 0.2 eV (0.87 on average) were 58% off, and 86% had the right sign. So rev-vdW-DF2 missed our pass mark (0.2 eV and 25%, with differences under 50% off and 85% right in sign). RPBE met it. Trends between faces are barely tested. No measured case had a halogen, a precursor or a large ligand, or was on Mo or a silicide.", "That check is of clean faces. Among spectators only two values were checked, water's binding among O on Ru and CO's barrier to burning among O on Rh (with 0.44 of a layer, against the measured 0.5), and the mean absolute error was 0.18 eV (20% of the mean size) in rev-vdW-DF2, 0.33 (37%) in r²SCAN+rVV10, 0.18 (21%) in optB88-vdW and 0.27 (30%) in RPBE. These are too few for a pass.", "A lower arrangement may exist. A fragment that is no step's reactant has seldom had such a start.", "Of 161 random states and tops on covered faces, a search twice as long from another seed found one lower by over 0.1 eV for 29 (18%), by 1.12 eV at most, and only a higher one for 25. It found one for 1 of the 2 that had none.", "In 14 random cases with no spin in the narrower cells, VASP's r²SCAN+rVV10 gave the saddles' heights over their two ends within 0.008 eV of this program's on average (1.0% of their mean size), and 0.04 eV at worst."], "outcome": "The top is a saddle that was converged on DFT's forces, with a negative curvature along its mode. DFT relaxations from its two sides gave the structures before and after it. Those could stop at 0.05 eV/Å, so either may be a shelf and no true minimum.", "top_above_the_reactants_eV": {"covered": {"rev-vdW-DF2": 1.38, "r²SCAN+rVV10": 1.3, "optB88-vdW": 1.47, "RPBE": 2.0, "range": "0.70 eV, 46% of their mean size (0.17 eV without RPBE)"}, "clean": {"rev-vdW-DF2": 0.59, "r²SCAN+rVV10": 0.51, "optB88-vdW": 0.71, "RPBE": 0.93}}, "top_above_the_free_molecule_eV": {"covered": {"rev-vdW-DF2": 1.23, "r²SCAN+rVV10": 1.15, "optB88-vdW": 1.27, "RPBE": 2.07, "range": "0.92 eV, 64% of their mean size (0.12 eV without RPBE)", "signs": "agree"}, "clean": {"rev-vdW-DF2": 0.48, "r²SCAN+rVV10": 0.39, "optB88-vdW": 0.56, "RPBE": 0.98}}, "top_above_the_products_eV": {"covered": {"rev-vdW-DF2": 0.52, "r²SCAN+rVV10": 0.6, "optB88-vdW": 0.56, "RPBE": 0.62, "range": "0.10 eV, 17% of their mean size (0.08 eV without RPBE)"}, "clean": {"rev-vdW-DF2": 1.06, "r²SCAN+rVV10": 1.21, "optB88-vdW": 1.0, "RPBE": 0.9}}, "reaction_energy_eV": {"covered": {"rev-vdW-DF2": 0.85, "r²SCAN+rVV10": 0.7, "optB88-vdW": 0.9, "RPBE": 1.38, "range": "0.68 eV, 71% of their mean size (0.20 eV without RPBE)", "signs": "agree"}, "clean": {"rev-vdW-DF2": -0.46, "r²SCAN+rVV10": -0.7, "optB88-vdW": -0.29, "RPBE": 0.03}}, "rise_of_the_top_from_the_clean_face_eV": {"rev-vdW-DF2": 0.76, "r²SCAN+rVV10": 0.77, "optB88-vdW": 0.71, "RPBE": 1.09, "range": "0.38 eV, 46% of their mean size (0.06 eV without RPBE)", "signs": "agree"}, "rates": {"about": "By transition-state theory, at kT/h over the highest in free energy of the top and the two sides, with no tunnelling, diffusion or count of equivalent paths. Where two fragments meet, a constant is per site, and is to be multiplied by both coverages. The adsorbate's atoms vibrate harmonically on a rigid slab, with imaginary modes and those under 50 cm⁻¹ raised to that, which understates the entropy of what is loosely bound. They leave out the layer's own vibrations and the entropy of its arrangements.", "°C": [200, 300, 400], "forward": {"rev-vdW-DF2_zero_point_change_to_the_top_eV": -0.09, "rev-vdW-DF2_prefactor_over_the_top_at_300_°C_per_s": "5.5e+09", "log10_rate_constant_per_s": {"rev-vdW-DF2": [-3.9, -1.6, 0.1], "r²SCAN+rVV10": [-3.1, -0.9, 0.6], "optB88-vdW": [-4.9, -2.4, -0.6], "RPBE": [-10.5, -7.1, -4.6], "range": [7.4, 6.2, 5.2], "range_without_RPBE": [1.8, 1.5, 1.2]}}, "backward": {"rev-vdW-DF2_zero_point_change_to_the_top_eV": -0.01, "rev-vdW-DF2_prefactor_over_the_top_at_300_°C_per_s": "1.3e+13", "log10_rate_constant_per_s": {"rev-vdW-DF2": [7.6, 8.6, 9.3], "r²SCAN+rVV10": [6.8, 8.0, 8.8], "optB88-vdW": [7.2, 8.3, 9.1], "RPBE": [6.6, 7.8, 8.7], "range": [1.0, 0.8, 0.6], "range_without_RPBE": [0.8, 0.6, 0.5]}}, "from_the_gas": {"about": "Of an ideal gas that is trapped at every collision, and then either leaves or takes this step, on 15 sites a nm². It assumes a free way to where the path begins, which may be a ready hole in the layer, so the real chance may be orders of magnitude lower.", "collisions_per_site_and_s_at_10_Pa": [20000.0, 18000.0, 17000.0], "log10_chance_per_collision_if_the_way_in_is_free": {"rev-vdW-DF2": [-15.2, -12.9, -11.3], "r²SCAN+rVV10": [-14.4, -12.3, -10.7], "optB88-vdW": [-15.6, -13.3, -11.6], "RPBE": [-24.1, -20.3, -17.6], "range": [9.7, 8.0, 6.9], "range_without_RPBE": [1.2, 1.0, 0.9]}}}, "in_rev-vdW-DF2": {"apart": {"CH4*": "it lies clear of the slab", "CH3*": "C to 2 Al and 1 Co", "H*": "H to 1 Al and 2 Co"}, "along_the_path": {"before": {"eV_against_the_top_on_the_structures_mesh": -1.06, "parting_C1–H3_Å": 1.1, "bonded": "it lies clear of the slab"}, "top": {"eV_against_the_top_on_the_structures_mesh": 0.0, "parting_C1–H3_Å": 1.49, "bonded": "C to 1 Co; H to 1 Co"}, "after": {"eV_against_the_top_on_the_structures_mesh": -0.4, "parting_C1–H3_Å": 2.2, "bonded": "C to 1 Co; H to 1 Al and 2 Co"}}, "at_the_top": {"bonds_to_the_slab_Å": {"C1–Co(s)": [2.17], "H3–Co(s)": [1.54]}, "own_bonds_Å": {"C1–H2": 1.1, "C1–H4": 1.1, "C1–H5": 1.09}, "bader_charge_e": -0.27, "bader_charges_e": {"C1": -0.2, "H2": 0.01, "H3": -0.1, "H4": 0.0, "H5": 0.01}, "work_function_eV": {"the_layer_alone": 4.26, "with_it": 4.16}, "wavenumbers_cm-1": "970i 173 250 254 379 466 749 821 1187 1397 1415 1827 2938 3010 3076", "to_the_nearest_spectators_Å": ["H5–H(l) 2.08", "H5–H(l) 2.20", "H4–H(l) 2.28"], "structure_Å": "C1 0.00 0.00 2.17; H2 0.81 -0.66 2.51; H3 0.41 0.94 1.09; H4 0.06 0.91 2.79; H5 -0.97 -0.46 2.38; Co(s) -0.06 -0.05 0.01; H(l) -1.59 -2.44 2.26; H(l) -3.15 -0.30 2.13; H(l) -0.87 2.87 2.11"}}, "doubts": ["Some of these results are doubtful; see the notes after them."], "notes_on_the_results": {"doubts": ["CH3* has a moment, but r²SCAN+rVV10 would make the whole slab a magnet. So that method ran without spin, and its energy includes rev-vdW-DF2's change with spin, of -0.01 eV.", "CH3* had the program's warning on its electronic state: unconfirmed state.", "The top had the program's warning on its electronic state: unconfirmed nonmagnetic state."]}, "run_times": ["a search for a fragment's layers with the learned potential PET-MAD (116 atoms): 4,839 s on 16 vCPUs (AMD EPYC).", "anneals by molecular dynamics, and relaxations with a learned potential, and not DFT (92 atoms): 87 s on one shared H100.", "relaxations with a learned potential, and not DFT (92 atoms): 2 s on one shared H100.", "rev-vdW-DF2 relaxation of a slab in our DFT code, 4 runs (92 atoms): 52 to 114 s each on 16 vCPUs (AMD EPYC).", "rev-vdW-DF2 single point on a slab in our DFT code, with a search for lower electronic states, 3 runs (92 to 97 atoms): 17 to 3,453 s each on 16 vCPUs (AMD EPYC, Intel Xeon).", "a search for a fragment's poses with the learned potential PET-MAD (69 atoms): 171 s on 16 vCPUs (Intel Xeon).", "a search for a step's saddles with the learned potential PET-MAD, 2 runs (69 to 97 atoms): 560 to 1,149 s each on 16 vCPUs (Intel Xeon).", "a search for a fragment's poses among spectators with the learned potential PET-MAD (97 atoms): 418 s on 16 vCPUs (AMD EPYC).", "rev-vdW-DF2 search for a saddle and its ends in our DFT code, with the learned potential PET-MAD choosing the steps (97 atoms): 729 s on 16 vCPUs (AMD EPYC).", "r²SCAN+rVV10 single point on a slab in our DFT code, with a search for lower electronic states, 2 runs (92 to 97 atoms): 101 to 111 s each on 16 vCPUs (AMD EPYC).", "optB88-vdW single point on a slab in our DFT code, with a search for lower electronic states, 2 runs (92 to 97 atoms): 39 to 87 s each on 16 vCPUs (AMD EPYC, Intel Xeon).", "RPBE single point on a slab in our DFT code, with a search for lower electronic states, 2 runs (92 to 97 atoms): 16 to 32 s each on 16 vCPUs (AMD EPYC).", "rev-vdW-DF2 force constants of an adsorbate by finite differences in our DFT code (97 atoms): 266 s on 16 vCPUs (AMD EPYC)."]}